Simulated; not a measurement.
{"formula": "SrBiF7", "space_group": "P2_1/m", "property": "refractive index and optical absorption", "method": {"name": "r²SCAN by independent particles, moved to HSE06's gap, without excitons, local fields, phonons or spin–orbit coupling", "program": "dft", "known_error": "In our tests on 54 crystals with direct gaps over 1.2 eV, it missed the refractive index measured below the gap by 3% on average, while Abbe numbers were about a quarter too high, and absorption near the edge was often only half the measured."}, "notes": ["If p, d or f levels of Bi form a band edge, spin–orbit coupling mixes them, which can brighten a weak or forbidden transition, though not one that parity forbids, and can shrink the spread between polarisations.", "The onsets rest on HSE06's gap, which is too narrow in such halides, and leave out excitons, which lower a real edge and so take back part of that error. In our tests on five, that gap lay from 1.5 eV under the measured edge of absorption to 0.3 above it.", "The remaining notes are on the crystal's structure and ground state.", "The gap of a halide in r²SCAN is typically 25 to 35% too narrow, by our tests."], "values": {"refractive_index_at_long_wavelengths": 1.6, "electronic_permittivity": 2.57, "refractive_index_at_589_nm": 1.63, "refractive_index_at_589_nm_by_polarisation": {"along b": 1.61, "at 19° from a": 1.63, "at 23° from c": 1.64}, "birefringence_at_long_wavelengths": 0.027, "birefringence_at_589_nm": 0.03, "abbe_number": 34, "onset_of_direct_absorption_at_1_per_μm_eV": 4.54, "onset_above_band_gap_eV": 0.29, "onset_of_direct_absorption_at_10_per_μm_eV": 4.88, "direct_absorption_at_589_nm_per_μm": 0, "efficiency_of_an_ideal_solar_cell_0.5_μm_thick_by_direct_absorption_percent": 0.0}, "structure": {"cell": {"a": 4.922, "b": 7.392, "c": 6.813, "beta": 94.42}, "sites": [["Sr", "2e", 0.0373, 0.25, 0.3135], ["Bi", "2e", 0.4637, 0.25, 0.7824], ["F", "2e", 0.1445, 0.25, 0.9541], ["F", "2e", 0.5956, 0.25, 0.5014], ["F", "2e", 0.6415, 0.25, 0.068], ["F", "4f", 0.1884, 0.0728, 0.6334], ["F", "4f", 0.3121, 0.5202, 0.2051]], "relaxed_in": "r²SCAN", "starting_structure": "a guess, made by putting other elements into another crystal's structure, and relaxing or resizing it with learned potentials"}, "ground_state": {"method": "r²SCAN", "program": "dft", "energy_above_hull_meV_per_atom": 0, "magnetic_order": "none"}, "notes_on_the_results": {"notes": ["Every transition is moved up by 1.43 eV, which makes the least direct gap 4.25 eV, as in HSE06. That is also its band gap.", "The transition across r²SCAN's least direct gap, at Γ, is forbidden or nearly so: its Kane energy 2|p|²/m is under 0.01 eV. No transition at that point up to 3.0 eV higher has a mean Kane energy of 1 eV.", "Some polarisation reaches 1 per μm at 4.45 eV, and at 4.70 eV all of them do, a spread of 0.25 eV. The first polarisation lies at 7° from a and the last at 31° from c, 70° apart.", "Up to 11 eV, the mean ε₂, smoothed, has peaks of 2.0 at 5.4 eV and 6.2 at 8.4 eV."]}, "run_times": {"this_property": ["HSE06 single point with band energies (18 atoms, 45 k-points, bands at 7 k-points): 34 s on 16 vCPUs (AMD EPYC).", "r²SCAN single point with independent-particle optics, 2 runs (18 atoms, 72 k-points): 19 s (1 k-point for the optics, 39 empty bands) and 3.7 min (64 empty bands) on 4 vCPUs (AMD EPYC).", "Together these used 25 vCPU-minutes."]}}